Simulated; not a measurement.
{"formula": "CaP4", "space_group": "P2_1/c", "property": "infrared spectrum", "method": {"name": "r²SCAN, from the harmonic vibrations at Γ and the Born charges", "program": "dft", "known_error": "In our tests of r²SCAN on 200 measured infrared and Raman lines of 41 crystals, half of the frequencies were within 1.6% and nine in ten within 7%, soft ones worst, but no intensity was compared with a measurement."}, "notes": ["By symmetry, the optical modes are 6Ag + 6Bg, seen in Raman spectra alone; and 8Au + 7Bu, seen in infrared spectra alone.", "Only a few kinds of bond are examined in naming a mode's motion, so it may also stretch others.", "The lines are at their harmonic, transverse frequencies. Stability away from Γ wasn't calculated. Intensities are areas, averaged over directions and for a mole of the formula as it's written. A relative one has the largest as 100, and is null where symmetry forbids the line. Brackets give the direction of the field that is absorbed. Only the main shares of the kinetic energy are given."], "caution": "Some of these results are doubtful; see the notes after them.", "structure": {"cell": {"a": 5.722, "b": 5.239, "c": 7.814, "beta": 98.23}, "sites": [["Ca", "2a", 0, 0, 0], ["P", "4e", 0.2876, 0.2052, 0.7595], ["P", "4e", 0.4043, 0.5961, 0.1016]], "relaxed_in": "r²SCAN", "starting_structure": "a calculated one from the Alexandria database"}, "values": {"infrared_active_lines": 15, "strongest_line_cm-1": 221, "its_intensity_km_per_mol": 204, "total_intensity_km_per_mol": 968, "highest_polar_longitudinal_frequency_cm-1": 463, "lines": [{"frequency_cm-1": 85, "symmetry": "Au (∥ b)", "relative_intensity": 23, "raman_active": false, "kinetic_energy": "Ca 66%, P 34%"}, {"frequency_cm-1": 98, "symmetry": "Bu (⊥ b)", "relative_intensity": 13, "raman_active": false, "kinetic_energy": "Ca 87%"}, {"frequency_cm-1": 103, "symmetry": "Au (∥ b)", "relative_intensity": 0, "raman_active": false, "kinetic_energy": "P 67%, Ca 33%"}, {"frequency_cm-1": 147, "symmetry": "Bu (⊥ b)", "relative_intensity": 3, "raman_active": false, "kinetic_energy": "P 58%, Ca 42%"}, {"frequency_cm-1": 151, "symmetry": "Ag", "relative_intensity": null, "raman_active": true, "kinetic_energy": "P 100%"}, {"frequency_cm-1": 157, "symmetry": "Au (∥ b)", "relative_intensity": 5, "raman_active": false, "kinetic_energy": "P 75%, Ca 25%"}, {"frequency_cm-1": 163, "symmetry": "Bg", "relative_intensity": null, "raman_active": true, "kinetic_energy": "P 100%"}, {"frequency_cm-1": 167, "symmetry": "Au (∥ b)", "relative_intensity": 7, "raman_active": false, "kinetic_energy": "Ca 65%, P 35%"}, {"frequency_cm-1": 209, "symmetry": "Ag", "relative_intensity": null, "raman_active": true, "kinetic_energy": "P 100%"}, {"frequency_cm-1": 221, "symmetry": "Bu (⊥ b)", "relative_intensity": 100, "raman_active": false, "kinetic_energy": "Ca 51%, P 49%"}, {"frequency_cm-1": 233, "symmetry": "Bg", "relative_intensity": null, "raman_active": true, "kinetic_energy": "P 100%"}, {"frequency_cm-1": 262, "symmetry": "Bg", "relative_intensity": null, "raman_active": true, "kinetic_energy": "P 100%"}, {"frequency_cm-1": 262, "symmetry": "Bu (⊥ b)", "relative_intensity": 41, "raman_active": false, "kinetic_energy": "P 64%, Ca 36%"}, {"frequency_cm-1": 268, "symmetry": "Au (∥ b)", "relative_intensity": 30, "raman_active": false, "kinetic_energy": "P 52%, Ca 48%"}, {"frequency_cm-1": 276, "symmetry": "Ag", "relative_intensity": null, "raman_active": true, "kinetic_energy": "P 100%"}, {"frequency_cm-1": 282, "symmetry": "Au (∥ b)", "relative_intensity": 16, "raman_active": false, "kinetic_energy": "P 65%, Ca 35%"}, {"frequency_cm-1": 290, "symmetry": "Bu (⊥ b)", "relative_intensity": 93, "raman_active": false, "kinetic_energy": "P 66%, Ca 34%"}, {"frequency_cm-1": 380, "symmetry": "Ag", "relative_intensity": null, "raman_active": true, "kinetic_energy": "P 100%", "motion": "stretches P–P"}, {"frequency_cm-1": 396, "symmetry": "Au (∥ b)", "relative_intensity": 1, "raman_active": false, "kinetic_energy": "P 97%", "motion": "stretches P–P"}, {"frequency_cm-1": 401, "symmetry": "Bg", "relative_intensity": null, "raman_active": true, "kinetic_energy": "P 100%", "motion": "stretches P–P"}, {"frequency_cm-1": 407, "symmetry": "Ag", "relative_intensity": null, "raman_active": true, "kinetic_energy": "P 100%", "motion": "stretches P–P"}, {"frequency_cm-1": 437, "symmetry": "Bu (⊥ b)", "relative_intensity": 36, "raman_active": false, "kinetic_energy": "P 99%", "motion": "stretches P–P"}, {"frequency_cm-1": 438, "symmetry": "Bg", "relative_intensity": null, "raman_active": true, "kinetic_energy": "P 100%", "motion": "stretches P–P"}, {"frequency_cm-1": 456, "symmetry": "Bu (⊥ b)", "relative_intensity": 49, "raman_active": false, "kinetic_energy": "P 100%", "motion": "stretches P–P"}, {"frequency_cm-1": 457, "symmetry": "Au (∥ b)", "relative_intensity": 57, "raman_active": false, "kinetic_energy": "P 100%", "motion": "stretches P–P"}, {"frequency_cm-1": 463, "symmetry": "Ag", "relative_intensity": null, "raman_active": true, "kinetic_energy": "P 100%", "motion": "stretches P–P"}, {"frequency_cm-1": 485, "symmetry": "Bg", "relative_intensity": null, "raman_active": true, "kinetic_energy": "P 100%", "motion": "stretches P–P"}]}, "ground_state": {"method": "r²SCAN", "program": "dft", "energy_above_hull_meV_per_atom": 12, "magnetic_order": "none"}, "notes_on_the_results": {"notes": ["The second strongest line, at 290 cm⁻¹, is 93% as strong as the strongest, so a small error could make them change places.", "The Born charges, as means over directions and each element's atoms, are 2.34 for Ca and −0.59 for P. A line's dipole needn't follow from the mean Born charges, since their principal values run from 1.88 to 3.03 for Ca and from −1.87 to 1.08 for P.", "The remaining notes are on the crystal's structure and ground state.", "At its size, the gap in r²SCAN is typically 20 to 40% too narrow, by our tests, and can be under half the real one."]}, "run_times": {"this_property": ["r²SCAN DFPT Γ-point phonons, permittivity and Born charges with their ground state (10 atoms, 96 k-points, further k-points of its own for the field's response): 30 s on 16 vCPUs (AMD EPYC)."]}}